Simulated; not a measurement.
{"formula": "Rb2MoO3(SeO3)", "space_group": "Pnma", "property": "refractive index and optical absorption", "method": {"name": "r²SCAN by independent particles, moved to HSE06's gap, without excitons, local fields, phonons or spin–orbit coupling", "program": "dft", "known_error": "In our tests on 54 crystals with direct gaps over 1.2 eV, it missed the refractive index measured below the gap by 3% on average, while Abbe numbers were about a quarter too high, and absorption near the edge was often only half the measured."}, "notes": ["The onsets share the error of HSE06's gap. In our tests on 35 oxides of early transition metals to which it gave over 4 eV, HSE06's gap was always wider than the measured one, mostly an edge of absorption, by 1.0 eV on average.", "The remaining notes are on the crystal's structure and ground state.", "In a wide-gap oxide of Ti, V, Nb, Ta, Mo or W, the gap in r²SCAN is typically 0 to 15% below the measured edge of absorption, by our tests."], "values": {"refractive_index_at_long_wavelengths": 1.85, "electronic_permittivity": 3.44, "refractive_index_at_589_nm": 1.9, "refractive_index_at_589_nm_by_polarisation": {"along a": 1.89, "along b": 1.93, "along c": 1.87}, "birefringence_at_long_wavelengths": 0.061, "birefringence_at_589_nm": 0.068, "abbe_number": 27, "onset_of_direct_absorption_at_1_per_μm_eV": 4.54, "onset_above_band_gap_eV": 0.08, "onset_of_direct_absorption_at_10_per_μm_eV": 5.12, "direct_absorption_at_589_nm_per_μm": 0, "efficiency_of_an_ideal_solar_cell_0.5_μm_thick_by_direct_absorption_percent": 0.0}, "structure": {"cell": {"a": 7.811, "b": 6.204, "c": 14.424}, "sites": [["Rb", "4c", 0.1266, 0.25, 0.0328], ["Rb", "4c", 0.1578, 0.25, 0.2993], ["Mo", "4c", 0.1013, 0.25, 0.7691], ["Se", "4c", 0.0826, 0.25, 0.5623], ["O", "4c", 0.2578, 0.25, 0.4981], ["O", "4c", 0.329, 0.25, 0.7778], ["O", "8d", 0.0469, 0.0253, 0.8349], ["O", "8d", 0.1111, 0.0481, 0.6438]], "relaxed_in": "r²SCAN", "starting_structure": "a measured one from the Crystallography Open Database"}, "ground_state": {"method": "r²SCAN", "program": "dft", "energy_above_hull_meV_per_atom": 0, "magnetic_order": "none"}, "notes_on_the_results": {"notes": ["Every transition is moved up by 1.00 eV, which makes the least direct gap 4.52 eV, as in HSE06. The band gap in HSE06 is 4.45 eV, and without phonons nothing is absorbed between the two.", "The transition across r²SCAN's least direct gap, at Γ, is weak: its Kane energy 2|p|²/m is 0.06 eV, as a mean over polarisations (0.17 along a, 0.00 along b and 0.00 along c). That is summed over the 2 transitions within about 0.03 eV of the lowest. The first transition at that point whose mean Kane energy is 1 eV or more lies 0.67 eV higher.", "Some polarisation reaches 1 per μm at 4.52 eV, and at 4.62 eV all of them do, a spread of 0.11 eV. By axis, it is first reached at 4.52 eV along a, 4.62 eV along b and 4.59 eV along c.", "Up to 12 eV, the mean ε₂, smoothed by 0.1 eV, has peaks of 5.2 at 5.9 eV, 3.9 at 8.6 eV and 3.3 at 10.8 eV."]}, "run_times": {"this_property": ["HSE06 single point with band energies (40 atoms, 8 k-points, bands at 5 k-points): 40 s on 16 vCPUs (AMD EPYC).", "r²SCAN single point with independent-particle optics (40 atoms, 24 k-points, 12-point k-mesh for the optics, 327 bands, k·p interpolation between the k-points): 2.6 min on 4 vCPUs (AMD EPYC).", "r²SCAN single point with independent-particle optics (40 atoms, 24 k-points, 1 k-point for the optics, 96 empty bands): 29 s on 16 vCPUs (AMD EPYC).", "Together these used 29 vCPU-minutes."]}}